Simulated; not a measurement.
{"formula": "Na2Ag2CdCl6", "space_group": "C2/m", "property": "effective masses", "method": {"name": "r²SCAN without spin–orbit coupling or phonons, as the bare bands' conductivity masses, averaged over each edge's carriers at 300 K", "program": "The DFT code and BoltzTraP2 26.3.1", "known_error": "We have no test on bands as narrow as its holes', whose masses depend strongly on the functional, and whose real carriers often hop as small polarons, while in our tests the electrons' masses of 12 semiconductors were 8% off HSE06's."}, "notes": ["A carrier's mass is the harmonic mean over directions.", "The distance to the next band is the least at one k-point, among the states within 0.1 eV of the edge.", "Coordinates of k are in the reciprocal axes of the conventional cell.", "The remaining notes are on the crystal's structure and ground state.", "r²SCAN puts Cu's and Ag's filled d levels too high, so such a compound's gap is typically 1 to 2 eV too narrow, and can close."], "values": {"electron_mass_mₑ": 0.41, "electron_masses_by_direction_mₑ": {"at 6° from [101]": 0.39, "along b": 0.41, "at 4° from [10−1]": 0.44}, "electron_density_of_states_mass_mₑ": 0.4, "effective_density_of_conduction_states_at_300_K_per_cm3": 6.4e+18, "conduction_bottom_at": "Γ", "distance_to_the_next_conduction_band_eV": 2.18, "hole_mass_mₑ": 3.1, "hole_masses_by_direction_mₑ": {"at 6° from the normal to the ab plane": 2.0, "along b": 3.2, "at 6° from a": 6.2}, "hole_density_of_states_mass_mₑ": 5.7, "effective_density_of_valence_states_at_300_K_per_cm3": 3.4e+20, "valence_top_at": "near k = (0.39, 0.06, 0.33)", "distance_to_the_next_valence_band_eV": 0.02}, "structure": {"cell": {"a": 6.878, "b": 11.796, "c": 6.681, "beta": 109.06}, "sites": [["Na", "4g", 0, 0.3362, 0], ["Ag", "4h", 0, 0.173, 0.5], ["Cd", "2a", 0, 0, 0], ["Cl", "4i", 0.2329, 0, 0.7645], ["Cl", "8j", 0.2316, 0.1641, 0.244]], "relaxed_in": "r²SCAN", "starting_structure": "a calculated one from the Alexandria database"}, "ground_state": {"method": "r²SCAN", "program": "dft", "energy_above_hull_meV_per_atom": 13, "magnetic_order": "none"}, "run_times": {"this_property": ["r²SCAN single point with band energies, 2 runs (11 atoms, 36 k-points): 5 s (bands at 1 k-point) and 15 s (bands at 68 k-points) on 4 vCPUs (Intel Xeon).", "r²SCAN single point with band energies, 4 runs (11 atoms, 36 k-points): from 9 s (bands at 307 k-points) to 32 s (bands at 320 k-points) on 16 vCPUs, summing to 70 s.", "BoltzTraP2, band interpolation and Boltzmann transport (11 atoms, 5 bands, 594 irreducible k-points): 9 s on 4 vCPUs (Intel Xeon).", "Together these used 21 vCPU-minutes."]}}